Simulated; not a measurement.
{"formula": "AgCu3F9", "space_group": "P2_1", "property": "electric field gradients and quadrupole couplings", "method": {"name": "r²SCAN+U (U = 3 eV on Cu)", "program": "dft", "known_error": "In our tests on 74 crystals, none a known magnet or with a U, 83 quadrupole couplings lay typically 10% from the measured ones, but small ones can be far off, and in four salts with nearly degenerate d orbitals Fe's Mössbauer splittings were mostly 1.6 to 3 times too large."}, "notes": ["The gradients are for atoms at rest. Vzz is the tensor's principal value of largest size. A coupling is the size of eQVzz/h, for the isotope's tabulated quadrupole moment Q (Stone, IAEA, INDC(NDS)-0833, 2021). A site's number counts its element's sites in the structure's order.", "The gradients are those of the magnetic state, whose order, uneven filling of the orbitals or slight distortion can give a site a gradient or an asymmetry that the structure's symmetry forbids. Where it makes a site's atoms differ, the largest is given. An NQR line leaves out the hyperfine field of that order, which would split it.", "The remaining notes are on the crystal's structure and ground state.", "r²SCAN+U can choose the wrong magnetic order, or give one to a crystal that really has none.", "Where Cu is beyond divalent, the gap and the moments can be false: r²SCAN with a U gave both to LaCuO₃, whose films are paramagnetic metals (Wang et al., arXiv:2504.07369, 2025)."], "caution": "Some of these results are doubtful; see the notes after them.", "structure": {"cell": {"a": 5.317, "b": 7.315, "c": 8.084, "beta": 97.38}, "sites": [["Ag", "2a", 0.0487, 0, 0.4171], ["Cu", "2a", 0.0015, 0.7204, 0.0042], ["Cu", "2a", 0.4637, 0.2166, 0.6922], ["Cu", "2a", 0.4656, 0.722, 0.6949], ["F", "2a", 0.1014, 0.9698, 0.979], ["F", "2a", 0.1221, 0.2801, 0.7949], ["F", "2a", 0.1326, 0.66, 0.8017], ["F", "2a", 0.2516, 0.6511, 0.4956], ["F", "2a", 0.276, 0.2805, 0.4838], ["F", "2a", 0.3192, 0.2772, 0.1146], ["F", "2a", 0.3193, 0.9738, 0.6548], ["F", "2a", 0.3229, 0.658, 0.115], ["F", "2a", 0.3838, 0.9598, 0.3038]], "relaxed_in": "r²SCAN+U (U = 3 eV on Cu)", "starting_structure": "a calculated one from the Alexandria database"}, "values": {"sites": {"Ag": {"Vzz_1e21_V_per_m2": -21.7, "asymmetry": 0.85}, "Cu1": {"Vzz_1e21_V_per_m2": -3.12, "asymmetry": 0.9, "Vzz_axis": "towards a neighbouring F", "isotope": "63Cu", "quadrupole_coupling_size_MHz": 16.6, "highest_NQR_line_MHz": 9.35}, "Cu2": {"Vzz_1e21_V_per_m2": -21.8, "asymmetry": 0.45, "Vzz_axis": "at 88° to its shortest bond (to F)", "isotope": "63Cu", "quadrupole_coupling_size_MHz": 116, "highest_NQR_line_MHz": 59.8}, "Cu3": {"Vzz_1e21_V_per_m2": 25.6, "asymmetry": 0.42, "Vzz_axis": "towards a neighbouring F", "isotope": "63Cu", "quadrupole_coupling_size_MHz": 136, "highest_NQR_line_MHz": 70.2}, "F1": {"Vzz_1e21_V_per_m2": 20.2, "asymmetry": 0.25}, "F2": {"Vzz_1e21_V_per_m2": 15.2, "asymmetry": 0.46}, "F3": {"Vzz_1e21_V_per_m2": 12.7, "asymmetry": 0.9}, "F4": {"Vzz_1e21_V_per_m2": -10.4, "asymmetry": 0.73}, "F5": {"Vzz_1e21_V_per_m2": 6.2, "asymmetry": 0.89}, "F6": {"Vzz_1e21_V_per_m2": 18.0, "asymmetry": 0.26}, "F7": {"Vzz_1e21_V_per_m2": -10.5, "asymmetry": 0.25}, "F8": {"Vzz_1e21_V_per_m2": 17.7, "asymmetry": 0.28}, "F9": {"Vzz_1e21_V_per_m2": -12.5, "asymmetry": 0.39}}}, "ground_state": {"method": "r²SCAN+U", "program": "dft", "energy_above_hull_meV_per_atom": 49, "magnetic_order": "antiferromagnetic"}, "notes_on_the_results": {"notes": ["By Löwdin's projections, Cu1's d orbitals hold 8.78 electrons, and dxy + dx²−y² − (dxz + dyz)/2 − dz² is −0.06, with z along the axis of Vzz; Cu2's d orbitals hold 9.12 electrons, and dxy + dx²−y² − (dxz + dyz)/2 − dz² is −0.71, with z along the axis of Vzz; Cu3's d orbitals hold 9.12 electrons, and dxy + dx²−y² − (dxz + dyz)/2 − dz² is +0.76, with z along the axis of Vzz. These counts move charge from anions to cations, so they compare only between sites with like neighbours, and to about 0.03 electron. A positive imbalance makes Vzz more positive, but uneven p orbitals, which aren't counted, often outweigh it.", "Where the asymmetry is near 1, Vzz's sign and axis say little.", "The remaining notes are on the crystal's structure and ground state.", "The crystal's relaxation began in space group P2_1/m with 26 atoms in the primitive cell, and didn't keep that symmetry.", "The electrons with a U may settle in several states, and this is the lowest that a search found in this cell.", "The crystal has moments on Ag, which has no U, and in our tests on such compounds the gap in r²SCAN+U was typically a third of HSE06's."]}, "run_times": {"this_property": ["r²SCAN+U single point with electric field gradients (52 atoms, 64 k-points, spin-polarised): 2.8 min on 16 vCPUs (AMD EPYC).", "r²SCAN+U single point (52 atoms, 64 k-points, spin-polarised): 3.5 min on 16 vCPUs (AMD EPYC).", "Together these used 1.7 vCPU-hours."]}}